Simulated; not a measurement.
{"step": "NH3* + Cl* → NH2* + HCl*", "covered_by": "Cl*, 6 in the cell, or 5.6 a nm²", "face": "Rh(211)", "about": "Part of a network of reactions for the thermal atomic layer deposition of Rh on itself. The slab was cut from the crystal at rev-vdW-DF2's lattice (a = 3.811 Å), and is 8.4 Å thick, with its lowest 50% of atoms held. It has (111) terraces three atoms wide, between (100) steps. In rev-vdW-DF2's tests of this slab with Cl, CO and an adatom, a finer k-mesh than the energies' moved an energy of adsorption by up to 0.02 eV (1.3%), a wider cell (where the site was the same) by 0.006 eV (0.4%), and more held layers by 0.03 eV (1.7%), where the percentages are of those energies' mean size. The clean slab has no moment in rev-vdW-DF2, but r²SCAN+rVV10 has a magnetic state that is 2 meV an atom lower, which isn't used.", "method": "Plane-wave PAW DFT in our DFT code. rev-vdW-DF2 made the structures and vibrations, from starts that learned potentials proposed, and r²SCAN+rVV10, optB88-vdW and RPBE are single points on those structures. optB88-vdW is close kin to rev-vdW-DF2, so their agreement shows little. RPBE has no dispersion, so it binds large fragments too weakly, to the slab and to each other. A star marks what is adsorbed. Energies are electronic, with no zero-point energy unless they say so. PET-MAD ran with D3 dispersion. The slab is Rh72, with its lowest 36 atoms held, in a cell of 1.07 nm² by 25 Å, with a dipole correction. Its k-mesh is 2×2 shifted for structures and 3×3 for energies, which are extrapolated from a Gaussian smearing of 0.2 eV. Each energy had a search for lower electronic states. rev-vdW-DF2's also tested for a magnet, and the other methods have spin only where it found one. In a bond or a structure the slab's atoms are marked (s) and the layer's (l), and z is from the slab's highest atom under the layer alone. Atoms count as bonded within 1.22 times the sum of their covalent radii plus 0.1 Å, and hollows of different stacking aren't told apart. Wavenumbers are with the slab held still, so by the reduced mass the stretch of a bond to one of its atoms is too low, by up to about half where that atom is much the lighter. The layer is held still too, so the stretch of a heavy atom's bond to one of its light atoms can be several times too low. The layer's copies are spectators, and whatever the equation names is added to them. Every structure has that same count, which stay whole on the slab but are arranged anew, and its energy is taken against the layer alone, as its own search arranged it, which needn't be the lowest way. What is added can squeeze the spectators into the rest of a small cell, which can cost more than on a wide face at this coverage. Only a metal atom that is added, bare or in a complex, may bond to spectators, and not if one of its ligands is their like. Any other bond to one counts as another species, and so as another step. Whether such a layer would form, or last at a process's temperature, isn't tested here. Each reactant and product is at its lowest found, in a cell of its own with the whole layer.", "the_layer_alone_in_rev-vdW-DF2": {"copies_by_their_bonds": {"Cl to 3 Rh": 3, "Cl to 2 Rh": 3}}, "search": "The learned potential PET-MAD began 18 scans and 40 guesses with the bonds half made, tried tops in 112 further arrangements of the spectators, and refined the lowest. DFT tried 3 of its lowest paths, and a lower one may exist. Moves between sites, of the spectators too, are taken to be faster than the step.", "known_errors": ["Against 15 barriers of small molecules on Ru, Rh, Ir and NiAl, derived from measurements (three are those of functionals that match molecular beams, one of them RPBE), the mean absolute error was 0.41 eV (46% of the mean size) in rev-vdW-DF2, 0.50 (55%) in r²SCAN+rVV10, 0.35 (39%) in optB88-vdW and 0.16 (18%) in RPBE. On average rev-vdW-DF2 put the 7 from the gas 0.56 eV (77%) too low, the 5 splittings on the surface 0.29 eV (31%) too low and the 3 recombinations 0.28 eV (22%) too high. In rev-vdW-DF2, 29 differences between them of over 0.2 eV (0.87 on average) were 58% off, and 86% had the right sign. So rev-vdW-DF2 missed our pass mark (0.2 eV and 25%, with differences under 50% off and 85% right in sign). RPBE met it. Trends between faces are barely tested. No measured case had a halogen, a precursor or a large ligand, or was on Mo or a silicide.", "That check is of clean faces. Among spectators only two values were checked, water's binding among O on Ru and CO's barrier to burning among O on Rh (with 0.44 of a layer, against the measured 0.5), and the mean absolute error was 0.18 eV (20% of the mean size) in rev-vdW-DF2, 0.33 (37%) in r²SCAN+rVV10, 0.18 (21%) in optB88-vdW and 0.27 (30%) in RPBE. These are too few for a pass.", "A lower arrangement may exist. A fragment that is no step's reactant has seldom had such a start.", "Of 161 random states and tops on covered faces, a search twice as long from another seed found one lower by over 0.1 eV for 29 (18%), by 1.12 eV at most, and only a higher one for 25. It found one for 1 of the 2 that had none.", "In 14 random cases with no spin in the narrower cells, VASP's r²SCAN+rVV10 gave the saddles' heights over their two ends within 0.008 eV of this program's on average (1.0% of their mean size), and 0.04 eV at worst."], "outcome": "The top is a saddle that was converged on DFT's forces, with a negative curvature along its mode. DFT relaxations from its two sides gave the structures before and after it. Those could stop at 0.05 eV/Å, so either may be a shelf and no true minimum.", "top_above_the_reactants_eV": {"covered": {"rev-vdW-DF2": 1.65, "r²SCAN+rVV10": 1.81, "optB88-vdW": 1.59, "RPBE": 1.56, "range": "0.25 eV, 15% of their mean size (0.22 eV without RPBE)"}}, "top_above_the_products_eV": {"covered": {"rev-vdW-DF2": 0.49, "r²SCAN+rVV10": 0.57, "optB88-vdW": 0.45, "RPBE": 0.41, "range": "0.16 eV, 33% of their mean size (0.12 eV without RPBE)"}}, "reaction_energy_eV": {"covered": {"rev-vdW-DF2": 1.16, "r²SCAN+rVV10": 1.24, "optB88-vdW": 1.14, "RPBE": 1.15, "range": "0.10 eV, 9% of their mean size (0.10 eV without RPBE)", "signs": "agree"}}, "rates": {"about": "By transition-state theory, at kT/h over the highest in free energy of the top and the two sides, with no tunnelling, diffusion or count of equivalent paths. Where two fragments meet, a constant is per site, and is to be multiplied by both coverages. The adsorbate's atoms vibrate harmonically on a rigid slab, with imaginary modes and those under 50 cm⁻¹ raised to that, which understates the entropy of what is loosely bound. They leave out the layer's own vibrations and the entropy of its arrangements.", "°C": [200, 300, 400], "forward": {"rev-vdW-DF2_zero_point_change_to_the_top_eV": -0.2, "rev-vdW-DF2_prefactor_over_the_top_at_300_°C_per_s": "2.7e+12", "log10_rate_constant_per_s": {"rev-vdW-DF2": [-3.1, -0.3, 1.6], "r²SCAN+rVV10": [-4.7, -1.7, 0.4], "optB88-vdW": [-2.5, 0.2, 2.0], "RPBE": [-2.1, 0.4, 2.3], "range": [2.6, 2.1, 1.9], "range_without_RPBE": [2.2, 1.9, 1.6]}}, "backward": {"rev-vdW-DF2_zero_point_change_to_the_top_eV": -0.08, "rev-vdW-DF2_prefactor_over_the_top_at_300_°C_per_s": "4.5e+12", "log10_rate_constant_per_s": {"rev-vdW-DF2": [8.2, 9.0, 9.6], "r²SCAN+rVV10": [7.4, 8.3, 9.0], "optB88-vdW": [8.6, 9.4, 9.9], "RPBE": [9.0, 9.7, 10.1], "range": [1.6, 1.4, 1.1], "range_without_RPBE": [1.2, 1.1, 0.9]}}}, "in_rev-vdW-DF2": {"apart": {"NH3*": "N to 1 Rh", "Cl*": "Cl to 2 Rh", "HCl*": "Cl to 1 Rh", "NH2*": "N to 2 Rh"}, "along_the_path": {"before": {"eV_against_the_top_on_the_structures_mesh": -1.43, "parting_N1–H4_Å": 1.03, "forming_H4–Cl5_Å": 2.38, "bonded": "N to 1 Rh; Cl to 1 Rh"}, "top": {"eV_against_the_top_on_the_structures_mesh": 0.0, "parting_N1–H4_Å": 1.61, "forming_H4–Cl5_Å": 1.45, "bonded": "N to 2 Rh; Cl to 1 Rh"}, "after": {"eV_against_the_top_on_the_structures_mesh": -0.48, "parting_N1–H4_Å": 4.03, "forming_H4–Cl5_Å": 1.37, "bonded": "N to 2 Rh; Cl to 1 Rh"}}, "at_the_top": {"bonds_to_the_slab_Å": {"N1–Rh(s)": [2.07, 2.3], "Cl5–Rh(s)": [2.49]}, "own_bonds_Å": {"N1–H2": 1.03, "N1–H3": 1.03, "H4–Cl5": 1.45}, "bader_charge_e": -0.25, "bader_charges_e": {"N1": -1.05, "H2": 0.38, "H3": 0.41, "H4": 0.38, "Cl5": -0.36}, "work_function_eV": {"the_layer_alone": 5.68, "with_it": 5.46}, "wavenumbers_cm-1": "706i 88 104 160 194 365 553 583 714 923 965 1102 1462 3246 3397", "to_the_nearest_spectators_Å": ["H3–Cl(l) 2.41", "N1–Cl(l) 3.32", "N1–Cl(l) 3.55"]}}, "notes": ["The clean face's top is no saddle."], "run_times": ["a search for a fragment's layers with the learned potential PET-MAD (90 atoms): 3,252 s on 16 vCPUs (AMD EPYC).", "anneals by molecular dynamics, and relaxations with a learned potential, and not DFT (78 atoms): 102 s on one shared H100.", "relaxations with a learned potential, and not DFT (78 atoms): 1 s on one shared H100.", "rev-vdW-DF2 relaxation of a slab in our DFT code, 5 runs (78 atoms): 58 to 139 s each on 16 vCPUs (AMD EPYC).", "rev-vdW-DF2 single point on a slab in our DFT code, with a search for lower electronic states, 3 runs (78 to 83 atoms): 26 to 401 s each on 16 vCPUs (AMD EPYC, Intel Xeon).", "a search for a fragment's poses with the learned potential PET-MAD (76 atoms): 84 s on 16 vCPUs (Intel Xeon).", "a search for a step's saddles with the learned potential PET-MAD, 2 runs (77 to 83 atoms): 2,953 to 3,026 s each on 16 vCPUs (Intel Xeon).", "a search for a fragment's poses among spectators with the learned potential PET-MAD (82 atoms): 254 s on 16 vCPUs (AMD EPYC).", "rev-vdW-DF2 search for a saddle and its ends in our DFT code, with the learned potential PET-MAD choosing the steps (83 atoms): 1,201 s on 16 vCPUs (Intel Xeon).", "r²SCAN+rVV10 single point on a slab in our DFT code, with a search for lower electronic states, 2 runs (78 to 83 atoms): 249 to 313 s each on 16 vCPUs (AMD EPYC, Intel Xeon).", "optB88-vdW single point on a slab in our DFT code, with a search for lower electronic states, 2 runs (78 to 83 atoms): 74 to 82 s each on 16 vCPUs (AMD EPYC, Intel Xeon).", "RPBE single point on a slab in our DFT code, with a search for lower electronic states, 2 runs (78 to 83 atoms): 60 to 90 s each on 16 vCPUs (AMD EPYC, Intel Xeon).", "rev-vdW-DF2 force constants of an adsorbate by finite differences in our DFT code (83 atoms): 733 s on 16 vCPUs (Intel Xeon)."]}